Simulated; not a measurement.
{"material": "ZrO2 with Gd on 3.12% of the cation sites, Sc on 3.12% of the cation sites and compensating vacancies on 1.56% of the O sites, stress-free", "series": ["ZrO2 with 1 X on cation sites, 1 Sc on cation sites and 1 anion vacancy, in a cell of 32 formula units, stress-free: the element X changes", "Fluorite oxides with 1 Gd on cation sites, 1 Sc on cation sites and 1 anion vacancy, in a cell of 32 formula units, stress-free: the host changes", "ZrO2 with n Gd on cation sites, n Sc on cation sites and n anion vacancies, in a cell of 32 formula units, stress-free: the number n changes"], "method": "Plane-wave PAW DFT in our DFT code, with static nuclei, in a neutral periodic cell of 32 formula units, Zr30GdScO63. Structures were searched with the learned potential PET-MAD, which also proposed the steps, and relaxed on r²SCAN+rVV10's forces at the k-point (¼, ¼, ¼). Values in r²SCAN, PBEsol and LDA are each relaxed again in that functional, on its own lattice, and HSE06's are single points on the r²SCAN+rVV10 structures. Energies, gaps and charges are taken on four k-points that include Γ, after a search for lower electronic states, which also tries spin in the main method, and in the others if the gap is narrow. A gap is between the last filled and the first empty level there, a defect's included. The smooth cutoff is centred at 570 eV, or 510 eV in HSE06. The cell's edges are free and its angles held, but for the monoclinic phase's own. The polar phase's long axis is a, its polar and spacer layers alternate along b, and its polar axis is c. Space groups are those of the pure oxides. Each phase was tested for a plateau by relaxing its atoms further, towards 0.001 eV/Å, and then its cell if they moved, and any fall of over 0.5 meV per formula unit was kept. The cations are in one fixed quasi-random arrangement. The 4f shell of Gd is held in the core. Coordinations are Hoppe's effective ones, with their weighted bond lengths. PET-MAD tried each compensating vacancy or guest anion on each site in turn, separately in each stress-free phase. The search for the tetragonal phase leans against forms in which Hf and Zr lose their eighth bond, and of two searches for a sevenfold phase, one that keeps it whole is preferred to one that half collapses. Two cells' levels are lined up by the mean electrostatic potential at their O atoms. There is no vibrational, surface or interface energy.", "known_errors": ["The checks against measurements give mean differences, for r²SCAN+rVV10 unless another method is named. Our marks were set beforehand. A value's is in brackets, and changes between compositions or stresses have to be within 50% of their size, with 80% going the right way.", "The polar phase's lattice constants, against measured ones of HfO2 with Ce, Y or Zr and of ZrO2: 0.6% off on 16 values (mark 1%). This met our marks.", "The HSE06 gap, against a film of Hf0.5Zr0.5O2: 6% too high on 1 value (mark 10%). This met our marks.", "The tetragonal phase's energy over the monoclinic's at 0 K, against the heats of that change in hot HfO2 and ZrO2: 28% too high on 2 values (mark 30%); the change is 98% off. This missed our marks.", "Whether the dopants with which one lab found a high remanent polarisation (Y, La, Sr, Ba, Nd, Sm and Er) favour polar over monoclinic HfO2, at 6.25%, more than those with a low one (Al, Ga, In, Mg, Co and Ni): 42 of 42 pairs go the right way. This met our marks. The order within either group wasn't tested.", "Which way HfO2's phases move with more Y, Sr, Ba, Mg or Ce, against experiment: 5 of 6 go the right way. This met our marks. The wrong one is Mg's.", "Other dopants weren't checked, nor the effects of vacancies or strain.", "VASP's r²SCAN+rVV10 differs by 6% on 23 energies (of 36 meV per formula unit on average).", "In undoped crystals, on 33 energies (of 47 meV per formula unit on average), the differences from the RPA are 6% for r²SCAN+rVV10, 33% for r²SCAN, 13% for PBEsol, 35% for LDA and 50% for HSE06.", "A doped cell's stress-free phases are searched twice, the second time harder. So a lower form may remain.", "Another quasi-random arrangement of the dopants changed 84 energies between phases by 24% on average, and 28 meV per formula unit at most."], "energy_over_the_polar_phase_meV_per_formula_unit": {"monoclinic (P2₁/c)": {"r²SCAN+rVV10": -29.9, "r²SCAN": -44.7, "PBEsol": -46.8, "LDA": -34.2, "HSE06": -56.1, "methods_agree_on_the_sign": "yes"}, "antipolar orthorhombic (Pbca)": {"r²SCAN+rVV10": -10.3, "r²SCAN": -5.9, "PBEsol": -6.4, "LDA": -8.5, "HSE06": -3.4, "methods_agree_on_the_sign": "yes"}, "tetragonal (P4₂/nmc)": {"r²SCAN+rVV10": -1.1, "r²SCAN": 5.1, "PBEsol": 0.3, "LDA": -18.8, "HSE06": 5.9, "methods_agree_on_the_sign": "no"}}, "lowest_of_these": {"r²SCAN+rVV10": "monoclinic", "r²SCAN": "monoclinic", "PBEsol": "monoclinic", "LDA": "monoclinic", "HSE06": "monoclinic"}, "r²SCAN+rVV10_over_the_polar_phase_in_two_other_quasi_random_arrangements_searched_once_meV_per_formula_unit": [{"monoclinic": -24.7, "antipolar": -12.6, "tetragonal": 7.0}, {"monoclinic": -31.8, "antipolar": -11.0, "tetragonal": -3.1}], "changes": {"from": "ZrO2, stress-free", "the monoclinic (P2₁/c) phase's energy over the polar phase's, in meV per formula unit": {"r²SCAN+rVV10": 4.3, "r²SCAN": 5.7, "PBEsol": 5.9, "LDA": 5.3, "HSE06": 6.6, "methods_agree_on_the_sign": "yes"}, "the antipolar orthorhombic (Pbca) phase's energy over the polar phase's, in meV per formula unit": {"r²SCAN+rVV10": 3.5, "r²SCAN": 4.1, "PBEsol": 4.8, "LDA": 4.7, "HSE06": 4.0, "methods_agree_on_the_sign": "yes"}, "the tetragonal (P4₂/nmc) phase's energy over the polar phase's, in meV per formula unit": {"r²SCAN+rVV10": -27.9, "r²SCAN": -25.3, "PBEsol": -25.7, "LDA": -28.9, "HSE06": -25.8, "methods_agree_on_the_sign": "yes"}, "the polar phase's gap, in eV": {"r²SCAN+rVV10": -0.6, "r²SCAN": -0.53, "PBEsol": -0.45, "LDA": -0.52, "HSE06": -0.58, "methods_agree_on_the_sign": "yes"}, "the polar phase's last filled and first empty levels, in eV": {"HSE06": [0.01, -0.56]}}, "phases": {"polar orthorhombic (Pca2₁)": {"search": "PET-MAD relaxed 91 starts, of which 91 kept this phase, and r²SCAN+rVV10 refined 18.", "r²SCAN+rVV10": {"a_b_c_A": [5.273, 5.073, 5.107], "volume_per_cation_site_A3": 34.16, "by_element": {"Gd": {"coordination": 6.8, "bond_A": 2.295, "bader_charge_e": 2.21}, "Zr": {"coordination": 6.7, "bond_A": 2.144, "bader_charge_e": 2.69}, "Sc": {"coordination": 5.8, "bond_A": 2.118, "bader_charge_e": 2.1}, "O": {"coordination": 3.4, "bond_A": 2.145, "bader_charge_e": -1.35}}, "mean_anion_shifts_from_fluorite_A": {"tetragonal_along_a": 0.345, "polar_along_c": 0.272, "antipolar_along_c": 0.265}, "rms_shift_from_the_pure_phase_A": 0.09}, "r²SCAN": {"a_b_c_A": [5.288, 5.085, 5.12]}, "PBEsol": {"a_b_c_A": [5.259, 5.063, 5.094]}, "LDA": {"a_b_c_A": [5.214, 5.028, 5.054]}, "gap_eV": {"r²SCAN+rVV10": 3.8, "r²SCAN": 3.87, "PBEsol": 3.42, "LDA": 3.38, "HSE06": 4.94}, "lowest_sites_found": [{"what": "anion vacancy", "bonded_sites": ["Sc", "Zr", "Zr"], "nearest_dopant_A": 2.0}]}, "monoclinic (P2₁/c)": {"search": "PET-MAD relaxed 91 starts, of which 91 kept this phase, and r²SCAN+rVV10 refined 16.", "r²SCAN+rVV10": {"a_b_c_A": [5.292, 5.145, 5.238], "angles_deg": [90.0, 90.0, 99.1], "volume_per_cation_site_A3": 35.21, "by_element": {"Gd": {"coordination": 6.7, "bond_A": 2.283, "bader_charge_e": 2.2}, "Zr": {"coordination": 6.7, "bond_A": 2.141, "bader_charge_e": 2.68}, "Sc": {"coordination": 5.9, "bond_A": 2.114, "bader_charge_e": 2.09}, "O": {"coordination": 3.4, "bond_A": 2.143, "bader_charge_e": -1.34}}}, "r²SCAN": {"a_b_c_A": [5.329, 5.169, 5.236], "angles_deg": [90.0, 90.0, 99.3]}, "PBEsol": {"a_b_c_A": [5.297, 5.144, 5.218], "angles_deg": [90.0, 90.0, 99.5]}, "LDA": {"a_b_c_A": [5.241, 5.101, 5.187], "angles_deg": [90.0, 90.0, 99.4]}, "gap_eV": {"r²SCAN+rVV10": 3.98, "r²SCAN": 4.02, "PBEsol": 3.55, "LDA": 3.53, "HSE06": 5.12}, "last_filled_and_first_empty_levels'_shifts_from_the_polar_phase_eV": {"HSE06": [-0.03, 0.14]}, "lowest_sites_found": [{"what": "anion vacancy", "bonded_sites": ["Sc", "Zr", "Zr"], "nearest_dopant_A": 2.1}]}, "antipolar orthorhombic (Pbca)": {"search": "PET-MAD relaxed 91 starts, of which 91 kept this phase, and r²SCAN+rVV10 refined 18.", "r²SCAN+rVV10": {"a_b_c_A": [5.264, 5.039, 5.104], "volume_per_cation_site_A3": 33.85, "by_element": {"Gd": {"coordination": 6.0, "bond_A": 2.287, "bader_charge_e": 2.18}, "Zr": {"coordination": 6.7, "bond_A": 2.146, "bader_charge_e": 2.69}, "Sc": {"coordination": 6.8, "bond_A": 2.171, "bader_charge_e": 2.14}, "O": {"coordination": 3.4, "bond_A": 2.147, "bader_charge_e": -1.35}}}, "r²SCAN": {"a_b_c_A": [5.273, 5.053, 5.118]}, "PBEsol": {"a_b_c_A": [5.251, 5.029, 5.092]}, "LDA": {"a_b_c_A": [5.212, 4.994, 5.051]}, "gap_eV": {"r²SCAN+rVV10": 3.81, "r²SCAN": 3.88, "PBEsol": 3.4, "LDA": 3.36, "HSE06": 4.89}, "last_filled_and_first_empty_levels'_shifts_from_the_polar_phase_eV": {"HSE06": [-0.08, -0.12]}, "lowest_sites_found": [{"what": "anion vacancy", "bonded_sites": ["Gd", "Zr", "Zr"], "nearest_dopant_A": 2.0}]}, "tetragonal (P4₂/nmc)": {"search": "PET-MAD relaxed 91 starts, of which 91 kept this phase, and r²SCAN+rVV10 refined 16.", "r²SCAN+rVV10": {"a_b_c_A": [5.188, 5.092, 5.092], "volume_per_cation_site_A3": 33.63, "by_element": {"Gd": {"coordination": 7.8, "bond_A": 2.346, "bader_charge_e": 2.22}, "Zr": {"coordination": 6.7, "bond_A": 2.157, "bader_charge_e": 2.69}, "Sc": {"coordination": 6.0, "bond_A": 2.14, "bader_charge_e": 2.12}, "O": {"coordination": 3.4, "bond_A": 2.16, "bader_charge_e": -1.35}}, "rms_shift_from_the_pure_phase_A": 0.1, "share_of_Hf_and_Zr_with_eight_bonds_of_those_that_vacancies_allow": 1}, "r²SCAN": {"a_b_c_A": [5.213, 5.103, 5.104]}, "PBEsol": {"a_b_c_A": [5.166, 5.079, 5.079]}, "LDA": {"a_b_c_A": [5.101, 5.04, 5.04]}, "gap_eV": {"r²SCAN+rVV10": 4.47, "r²SCAN": 4.48, "PBEsol": 3.91, "LDA": 3.88, "HSE06": 5.6}, "last_filled_and_first_empty_levels'_shifts_from_the_polar_phase_eV": {"HSE06": [-0.11, 0.55]}, "lowest_sites_found": [{"what": "anion vacancy", "bonded_sites": ["Sc", "Zr", "Zr", "Zr"], "nearest_dopant_A": 2.1}]}, "non-polar orthorhombic (Pbcn)": {"search": "PET-MAD relaxed 163 starts, of which 88 kept this phase, and r²SCAN+rVV10 refined 18.", "not_found": "In r²SCAN+rVV10 it relaxed to a structure nearer to the tetragonal phase. It ended 0.11 Å rms from the pure tetragonal phase, with 0 atoms over 0.7 Å from its sites, and 7% of the way to the polar phase. That end lies at +6.9 meV per formula unit from the polar phase."}}, "r²SCAN+rVV10_structure_of_the_polar_phase": {"cell_A": [[10.547, 0.0, 0.0], [0.0, 10.147, 0.0], [0.0, 0.0, 10.213]], "fractional_positions": {"Gd": "0.0107 0.0033 0.0029", "Zr": "0.0163 0.0089 0.4978; 0.9874 0.2472 0.2498; 0.9840 0.2413 0.7496; 0.0176 0.5081 0.0017; 0.0166 0.5084 0.5006; 0.9824 0.7435 0.2495; 0.9836 0.7385 0.7486; 0.2363 0.0122 0.2533; 0.2335 0.0050 0.7448; 0.2594 0.2325 0.9832; 0.2640 0.2439 0.5000; 0.2348 0.5075 0.7491; 0.2653 0.7403 0.9982; 0.2663 0.7438 0.5021; 0.5157 0.0067 0.0039; 0.5160 0.0045 0.5029; 0.5021 0.2361 0.2600; 0.4866 0.2401 0.7509; 0.5120 0.5085 0.9979; 0.5124 0.5102 0.4967; 0.4820 0.7409 0.2478; 0.4858 0.7405 0.7503; 0.7405 0.0075 0.2508; 0.7347 0.0074 0.7518; 0.7656 0.2438 0.0009; 0.7681 0.2416 0.5021; 0.7325 0.5114 0.2492; 0.7331 0.5070 0.7477; 0.7660 0.7365 0.9947; 0.7653 0.7417 0.5006", "Sc": "0.2232 0.5313 0.2604", "O": "0.1436 0.1519 0.1282; 0.1176 0.1481 0.3753; 0.1335 0.1431 0.6223; 0.1219 0.1467 0.8669; 0.0831 0.4085 0.1776; 0.1817 0.4114 0.4310; 0.0666 0.4088 0.6793; 0.1852 0.4085 0.9298; 0.1278 0.6551 0.1252; 0.1142 0.6496 0.3777; 0.1359 0.6423 0.6254; 0.1158 0.6385 0.8743; 0.0704 0.9138 0.2024; 0.1894 0.9161 0.4373; 0.0663 0.9071 0.6778; 0.1898 0.9021 0.9200; 0.3861 0.1376 0.1269; 0.3708 0.1085 0.3763; 0.3860 0.1076 0.6251; 0.3669 0.0990 0.8743; 0.4247 0.3478 0.4139; 0.3170 0.3389 0.6793; 0.4273 0.3411 0.9299; 0.3789 0.6017 0.1265; 0.3648 0.6130 0.3766; 0.3847 0.6049 0.6256; 0.3663 0.6063 0.8739; 0.3213 0.8495 0.1731; 0.4344 0.8420 0.4276; 0.3210 0.8396 0.6783; 0.4388 0.8371 0.9320; 0.6395 0.1423 0.1292; 0.6211 0.1400 0.3809; 0.6362 0.1430 0.6285; 0.6118 0.1423 0.8796; 0.5566 0.4066 0.1753; 0.6769 0.4034 0.4226; 0.5655 0.4058 0.6734; 0.6786 0.4068 0.9260; 0.6306 0.6435 0.1248; 0.6137 0.6434 0.3746; 0.6331 0.6418 0.6238; 0.6168 0.6420 0.8736; 0.5667 0.9131 0.1840; 0.6848 0.9081 0.4298; 0.5670 0.9081 0.6797; 0.6827 0.9100 0.9318; 0.8811 0.1177 0.1338; 0.8682 0.1075 0.3785; 0.8857 0.1053 0.6260; 0.8585 0.1136 0.8721; 0.8192 0.3499 0.1779; 0.9316 0.3434 0.4283; 0.8178 0.3415 0.6774; 0.9361 0.3387 0.9323; 0.8816 0.6065 0.1239; 0.8636 0.6067 0.3735; 0.8835 0.6053 0.6236; 0.8649 0.5955 0.8731; 0.8212 0.8454 0.1708; 0.9322 0.8403 0.4310; 0.8150 0.8392 0.6792; 0.9275 0.8249 0.9212"}}, "run_times": ["one phase's search with PET-MAD, and its r²SCAN+rVV10 relaxations in our DFT code, 20 runs (95 atoms): 449 to 2,542 s each on 8 vCPUs (AMD EPYC, Intel Xeon).", "tighter r²SCAN+rVV10 relaxations of the phases in our DFT code, 12 runs (95 atoms): 54 to 200 s each on 8 vCPUs (AMD EPYC, Intel Xeon).", "r²SCAN+rVV10 single points in our DFT code, with a search for lower electronic states and Bader charges (95 atoms): 1,707 s on 8 vCPUs (AMD EPYC).", "the phases, bands and saddle relaxed again in r²SCAN, in our DFT code, with steps from PET-MAD (95 atoms): 2,233 s on 8 vCPUs (Intel Xeon).", "tighter r²SCAN relaxations of the phases in our DFT code (95 atoms): 145 s on 8 vCPUs (AMD EPYC).", "r²SCAN single points in our DFT code, with a search for lower electronic states (95 atoms): 1,055 s on 8 vCPUs (Intel Xeon).", "the phases, bands and saddle relaxed again in PBEsol, in our DFT code, with steps from PET-MAD (95 atoms): 1,504 s on 8 vCPUs (Intel Xeon).", "tighter PBEsol relaxations of the phases in our DFT code (95 atoms): 330 s on 8 vCPUs (Intel Xeon).", "PBEsol single points in our DFT code, with a search for lower electronic states (95 atoms): 566 s on 8 vCPUs (Intel Xeon).", "the phases, bands and saddle relaxed again in LDA, in our DFT code, with steps from PET-MAD (95 atoms): 2,816 s on 8 vCPUs (Intel Xeon).", "tighter LDA relaxations of the phases in our DFT code (95 atoms): 122 s on 8 vCPUs (Intel Xeon).", "LDA single points in our DFT code, with a search for lower electronic states (95 atoms): 1,249 s on 8 vCPUs (Intel Xeon).", "HSE06 single points in our DFT code, with a search for lower electronic states (95 atoms): 2,300 s on 16 vCPUs (AMD EPYC).", "r²SCAN+rVV10 single points in our DFT code, with a search for lower electronic states, 2 runs (95 atoms): 297 to 346 s each on 8 vCPUs (Intel Xeon)."]}